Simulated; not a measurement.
{"material": "amorphous SiO₂/largely crystalline HfO₂ with an oxide layer of 75% Zr and 25% Hg", "family": "dipole layers between amorphous silica and largely crystalline hafnia", "design": {"dopant": "Zr", "codopant": "Hg", "share": 25}, "added_cations_1e14_per_cm2": {"Hg": 1.81, "Zr": 5.44}, "method": "Learned potentials made this structure. NEP89 quenched the two films, and PET-MAD relaxed them, and then, with every mass set to 25 u, melted the middle of the stack at 5000 K, held it at 3200 K for 4.5 ps, cooled it to 1400 K in 9 ps and then to 100 K, and relaxed it. r²SCAN at 500 eV (PAW, Γ point, dipole correction) then relaxed it for up to 12 steps, towards 0.12 eV/Å. Atoms tagged 0 stayed where the potentials put them, and those tagged 2 moved as one body. The undoped stacks' and crystalline oxides' values were calculated beforehand in the DFT code, with the same PAW files. A threshold shift is the vacuum step of a blank, which is the same stack with a layer of HfO₂, less this stack's.", "check_against_measurements": "This method missed its check: for six elements, differences between mean shifts were 0.32 V off, where 0.25 was allowed and predicting no change gives 0.44. That supports a large change's direction, and not its size. The other quantities are unchecked. No measured shift was compared for Hg. No measured shift was compared for Zr.", "limits": "There is no silicon channel, gate metal or fixed charge, and the layer was put at the interface by hand. The potentials have no explicit long-range electrostatics. PET-MAD's energies favour large dipoles more than r²SCAN's do, so it probably exaggerates differences between layers. The slab's free faces can set its gap. The melt's height is fixed by an assumed volume for each oxide, which the added thickness mostly repeats.", "note": "This is one small glass. Its step scatters from glass to glass by 0.6 to 1.2 V, depending on the layer, so only the mean of many is a prediction. A state's shares are as the DFT code divides it among the atoms, and another division would give other shares.", "zero_of_the_shifts": "The blank only adds HfO₂ to HfO₂, which should shift nothing, yet its vacuum step lies 0.26 ± 0.05 V from that of the stack with no layer, for an unknown cause. So the zero of these shifts is unsure by about that much, and those from the blank were mostly more negative than the measured ones.", "threshold_shift_of_all_cells_V": {"mean": -0.465, "standard_error": 0.078, "cells": 104, "mean_from_the_stack_with_no_layer": -0.166}, "r2SCAN": {"vacuum_step_hafnia_less_silica_eV": -2.296, "slab_gap_eV": 3.5, "highest_filled_state_shares": {"O": 0.79, "Si": 0.03, "Hf": 0.01, "Zr": 0.01, "Hg": 0.17}, "lowest_empty_state_shares": {"O": 0.34, "Si": 0.0, "Hf": 0.18, "Zr": 0.47, "Hg": 0.01}, "threshold_shift_V": 0.752, "largest_force_left_eV_per_angstrom": 0.095, "dopants": {"Hg": {"effective_coordination_number": 2.1, "oxygen_bond_angstrom": 2.032, "share_of_its_oxygens_on_Si": 0.5, "share_of_its_oxygens_on_Hf": 0.0}, "Zr": {"effective_coordination_number": 4.75, "oxygen_bond_angstrom": 2.061, "share_of_its_oxygens_on_Si": 0.32, "share_of_its_oxygens_on_Hf": 0.6}}, "Si_O_Si_bridges": 43, "oxygens_on_one_Si": 11, "O_O_bonds": 0}, "structure_from_the_learned_potentials": {"cell_angstrom": [10.5, 10.5, 29.0], "elements": "O Si Si Si O O O Si O O O O O O O Si O O Si Si O O Si O O Si O O Si O Si O Si O Si O O O Si O O O O O Si Si O O O Si O O O O Si O O Si O O O O O Si O Si O Si Si Si O O O O O Hf O Hf O O Hf Hf Hf Hf Hf O O O Hf O O O O Hf O Hf O O O O O O O O O O O O O Hf O Hf Hf O Hf Hf O O O O Hf Hf O O O Hf O O Hf O Hf Hf Hf O O O Hf O O O O Hf O O O Zr Zr O O Hg O Zr O O O O O O O Zr Zr Hg O O O Zr", "tags": "1110101001101010110001001000111010000111111011110110101010000101001110101111211111112121212222212212122212221221222111112111222111222211221221211111111111111111111111", "positions_angstrom": [[3.98, 4.767, 13.358], [7.324, 8.915, 10.33], [2.049, 7.362, 11.311], [6.634, 8.382, 7.388], [8.243, 1.153, 13.924], [3.826, 2.789, 8.703], [9.906, 9.667, 9.912], [9.465, 2.589, 8.156], [0.504, 2.255, 7.692], [9.406, 5.545, 13.13], [0.774, 7.511, 10.383], [0.215, 10.23, 7.649], [6.056, 8.434, 11.221], [9.564, 5.928, 5.968], [7.74, 10.363, 10.912], [0.152, 10.073, 6.014], [2.448, 5.801, 11.393], [7.583, 4.751, 11.231], [8.408, 1.641, 5.719], [4.251, 2.934, 7.163], [5.741, 6.997, 7.39], [2.613, 9.94, 14.199], [5.97, 5.375, 7.311], [7.142, 5.053, 6.247], [5.273, 5.987, 10.717], [5.689, 0.572, 5.981], [8.088, 7.968, 6.845], [10.138, 7.206, 8.279], [10.117, 0.693, 10.466], [1.657, 7.985, 12.717], [6.214, 4.718, 10.356], [8.391, 1.663, 7.354], [4.004, 2.616, 10.343], [6.766, 9.087, 8.83], [2.854, 0.858, 6.027], [1.548, 0.157, 5.355], [4.211, 0.313, 5.311], [1.173, 0.894, 9.881], [9.951, 8.055, 9.687], [7.487, 9.552, 15.428], [5.439, 3.333, 10.691], [0.499, 6.51, 14.981], [2.901, 3.303, 11.371], [4.683, 4.481, 6.864], [0.092, 5.154, 14.204], [4.832, 7.406, 11.335], [7.317, 4.163, 13.829], [9.356, 1.959, 9.688], [3.076, 2.492, 6.102], [0.579, 2.832, 15.897], [1.311, 4.488, 13.304], [6.43, 4.784, 8.747], [8.463, 7.726, 10.301], [9.149, 4.119, 7.759], [8.364, 4.397, 12.613], [2.651, 0.53, 7.637], [4.553, 7.288, 12.923], [9.586, 7.378, 6.745], [9.504, 0.503, 5.32], [8.792, 3.213, 5.32], [6.974, 1.133, 5.13], [4.05, 1.054, 10.777], [6.045, 9.573, 6.475], [9.617, 1.724, 13.315], [5.433, 1.809, 7.018], [8.686, 4.574, 6.265], [10.219, 0.794, 12.086], [4.514, 6.153, 14.083], [2.646, 4.554, 12.383], [1.196, 0.878, 8.271], [0.172, 1.894, 14.551], [10.424, 8.464, 5.848], [8.609, 2.712, 19.945], [3.192, 2.622, 18.338], [1.319, 2.714, 20.103], [6.5, 8.023, 15.982], [10.139, 1.288, 22.054], [3.187, 4.063, 19.772], [4.967, 7.886, 20.217], [5.461, 4.024, 15.891], [4.942, 1.344, 18.611], [10.257, 4.119, 19.532], [10.043, 9.44, 19.744], [6.665, 9.306, 19.711], [6.639, 5.067, 23.443], [1.533, 5.275, 19.646], [4.89, 9.019, 23.808], [4.805, 2.647, 20.268], [4.891, 7.651, 22.337], [6.529, 7.942, 18.075], [3.135, 3.816, 21.857], [6.639, 6.534, 22.048], [10.142, 3.816, 21.86], [10.139, 5.065, 23.446], [3.137, 1.287, 22.052], [8.278, 1.495, 18.316], [4.886, 3.769, 23.808], [1.392, 9.015, 23.809], [1.382, 10.396, 19.964], [10.138, 6.535, 22.053], [10.05, 0.417, 18.246], [1.391, 3.768, 23.82], [1.388, 0.958, 23.87], [8.389, 0.962, 23.868], [1.896, 3.836, 15.776], [8.385, 6.213, 23.867], [6.646, 3.814, 21.86], [4.89, 0.96, 23.862], [3.203, 7.657, 18.413], [4.89, 2.401, 22.336], [6.646, 9.064, 21.854], [1.376, 1.344, 18.475], [1.388, 7.65, 22.334], [1.388, 6.212, 23.867], [8.39, 7.652, 22.335], [8.434, 6.634, 18.403], [6.492, 2.689, 18.482], [6.624, 5.408, 18.223], [5.946, 6.356, 14.849], [10.027, 8.085, 18.219], [10.139, 10.312, 23.44], [3.129, 9.208, 19.766], [0.031, 2.889, 17.65], [10.16, 5.571, 18.055], [3.141, 6.536, 22.052], [6.641, 10.315, 23.439], [10.141, 9.064, 21.853], [4.915, 10.366, 19.991], [6.704, 4.11, 19.808], [8.297, 7.93, 20.123], [1.388, 2.403, 22.344], [8.391, 2.405, 22.341], [3.138, 10.312, 23.439], [8.394, 3.77, 23.818], [4.8, 9.051, 16.066], [5.387, 1.087, 13.924], [3.138, 5.064, 23.444], [6.643, 1.286, 22.049], [8.284, 0.004, 19.955], [4.891, 6.212, 23.87], [8.392, 9.018, 23.81], [4.918, 6.534, 18.656], [3.138, 9.064, 21.852], [3.148, 0.077, 18.218], [3.672, 5.046, 17.897], [3.685, 3.452, 16.486], [1.228, 6.949, 18.305], [7.993, 6.462, 16.376], [4.902, 5.21, 20.152], [3.162, 0.28, 12.433], [6.66, 0.216, 18.029], [1.91, 7.857, 14.686], [8.5, 5.203, 19.906], [4.637, 1.474, 16.5], [1.711, 1.463, 16.439], [1.308, 7.917, 20.116], [3.362, 6.58, 15.125], [9.268, 3.072, 12.467], [7.863, 2.368, 16.412], [7.328, 4.541, 15.734], [3.208, 10.319, 16.08], [6.387, 0.604, 12.215], [1.831, 8.775, 16.482], [3.448, 8.02, 10.716], [9.952, 4.113, 15.33], [6.796, 0.93, 15.316]]}, "structure_after_r2SCAN": {"cell_angstrom": [10.5, 10.5, 29.0], "elements": "O Si Si Si O O O Si O O O O O O O Si O O Si Si O O Si O O Si O O Si O Si O Si O Si O O O Si O O O O O Si Si O O O Si O O O O Si O O Si O O O O O Si O Si O Si Si Si O O O O O Hf O Hf O O Hf Hf Hf Hf Hf O O O Hf O O O O Hf O Hf O O O O O O O O O O O O O Hf O Hf Hf O Hf Hf O O O O Hf Hf O O O Hf O O Hf O Hf Hf Hf O O O Hf O O O O Hf O O O Zr Zr O O Hg O Zr O O O O O O O Zr Zr Hg O O O Zr", "tags": "1110101001101010110001001000111010000111111011110110101010000101001110101111211111112121212222212212122212221221222111112111222111222211221221211111111111111111111111", "positions_angstrom": [[3.893, 4.79, 13.321], [7.379, 8.943, 10.31], [2.143, 7.354, 11.195], [6.634, 8.382, 7.388], [8.192, 1.18, 13.838], [3.826, 2.789, 8.703], [9.908, 9.687, 9.89], [9.465, 2.589, 8.156], [0.504, 2.255, 7.692], [9.347, 5.584, 13.065], [0.873, 7.596, 10.288], [0.215, 10.23, 7.649], [6.149, 8.456, 11.261], [9.564, 5.928, 5.968], [7.763, 10.419, 10.848], [0.152, 10.073, 6.014], [2.492, 5.78, 11.244], [7.62, 4.714, 11.149], [8.408, 1.641, 5.719], [4.251, 2.934, 7.163], [5.741, 6.997, 7.39], [2.543, 9.95, 14.082], [5.97, 5.375, 7.311], [7.142, 5.053, 6.247], [5.339, 6.013, 10.721], [5.689, 0.572, 5.981], [8.088, 7.968, 6.845], [10.138, 7.206, 8.279], [10.11, 0.708, 10.451], [1.739, 7.92, 12.624], [6.218, 4.714, 10.342], [8.391, 1.663, 7.354], [3.996, 2.622, 10.33], [6.766, 9.087, 8.83], [2.854, 0.858, 6.027], [1.548, 0.157, 5.355], [4.211, 0.313, 5.311], [1.174, 0.904, 9.882], [9.99, 8.081, 9.664], [7.582, 9.462, 15.193], [5.41, 3.359, 10.712], [0.4, 6.527, 14.961], [2.864, 3.274, 11.354], [4.683, 4.481, 6.864], [0.035, 5.187, 14.128], [4.922, 7.434, 11.331], [7.278, 4.149, 13.726], [9.356, 1.977, 9.69], [3.076, 2.492, 6.102], [0.566, 2.864, 15.761], [1.248, 4.575, 13.189], [6.43, 4.784, 8.747], [8.515, 7.748, 10.311], [9.149, 4.119, 7.759], [8.36, 4.392, 12.551], [2.651, 0.53, 7.637], [4.614, 7.301, 12.909], [9.586, 7.378, 6.745], [9.504, 0.503, 5.32], [8.792, 3.213, 5.32], [6.974, 1.133, 5.13], [4.06, 1.053, 10.725], [6.045, 9.573, 6.475], [9.586, 1.719, 13.269], [5.433, 1.809, 7.018], [8.686, 4.574, 6.265], [10.212, 0.781, 12.071], [4.404, 6.172, 14.05], [2.602, 4.572, 12.298], [1.196, 0.878, 8.271], [0.155, 1.844, 14.508], [10.424, 8.464, 5.848], [8.703, 2.622, 19.763], [3.271, 2.525, 18.197], [1.374, 2.62, 19.896], [6.601, 7.949, 15.786], [10.211, 1.208, 21.831], [3.259, 4.002, 19.561], [5.042, 7.794, 19.983], [5.396, 3.837, 15.729], [5.025, 1.259, 18.437], [10.319, 4.042, 19.352], [10.129, 9.34, 19.512], [6.745, 9.212, 19.483], [6.711, 4.986, 23.219], [1.592, 5.189, 19.453], [4.962, 8.938, 23.584], [4.882, 2.59, 20.067], [4.962, 7.57, 22.113], [6.605, 7.841, 17.868], [3.206, 3.736, 21.634], [6.71, 6.454, 21.825], [10.214, 3.736, 21.636], [10.21, 4.985, 23.222], [3.208, 1.207, 21.828], [8.38, 1.414, 18.117], [4.958, 3.689, 23.584], [1.463, 8.935, 23.585], [1.462, 10.307, 19.758], [10.21, 6.455, 21.829], [10.15, 0.312, 18.026], [1.462, 3.688, 23.596], [1.46, 0.878, 23.646], [8.46, 0.882, 23.645], [1.847, 3.91, 15.657], [8.457, 6.133, 23.643], [6.718, 3.734, 21.636], [4.962, 0.88, 23.638], [3.274, 7.55, 18.204], [4.961, 2.32, 22.112], [6.718, 8.984, 21.63], [1.46, 1.256, 18.281], [1.46, 7.57, 22.111], [1.459, 6.132, 23.643], [8.461, 7.572, 22.111], [8.516, 6.542, 18.165], [6.599, 2.556, 18.356], [6.677, 5.261, 17.947], [5.802, 6.244, 14.902], [10.088, 7.98, 17.988], [10.21, 10.232, 23.216], [3.208, 9.109, 19.537], [0.047, 2.789, 17.471], [10.23, 5.466, 17.856], [3.212, 6.456, 21.829], [6.713, 10.235, 23.215], [10.213, 8.984, 21.629], [5.008, 10.276, 19.795], [6.765, 4.03, 19.597], [8.373, 7.84, 19.903], [1.46, 2.323, 22.12], [8.462, 2.324, 22.118], [3.21, 10.231, 23.215], [8.466, 3.69, 23.595], [4.922, 9.033, 15.886], [5.335, 0.945, 13.862], [3.209, 4.984, 23.22], [6.714, 1.206, 21.826], [8.366, -0.089, 19.727], [4.962, 6.132, 23.646], [8.464, 8.938, 23.586], [4.977, 6.43, 18.409], [3.21, 8.983, 21.628], [3.237, 0.003, 18.04], [3.703, 4.952, 17.702], [3.608, 3.299, 16.298], [1.301, 6.845, 18.066], [8.046, 6.383, 16.166], [4.979, 5.15, 19.934], [3.137, 0.264, 12.329], [6.751, 0.12, 17.788], [1.749, 7.917, 14.587], [8.542, 5.121, 19.679], [4.719, 1.369, 16.36], [1.91, 1.542, 16.26], [1.371, 7.833, 19.884], [3.218, 6.666, 15.018], [9.304, 3.092, 12.442], [7.868, 2.302, 16.267], [7.24, 4.435, 15.647], [3.331, 10.262, 15.891], [6.376, 0.596, 12.142], [1.879, 8.811, 16.391], [3.552, 8.029, 10.668], [9.923, 4.093, 15.208], [6.768, 0.802, 15.241]]}, "run_times": ["melt and quench of 2 cells with the learned potential PET-MAD, 64 runs (166 atoms): 2,075 to 6,027 s each on 4 vCPUs (AMD EPYC, Intel Xeon).", "r²SCAN relaxation, 120 runs (166 atoms): 161 to 1,134 s each on 16 vCPUs (AMD EPYC, Intel Xeon).", "HSE06 single point, 3 runs (166 atoms): 475 to 554 s each on 16 vCPUs (AMD EPYC)."]}